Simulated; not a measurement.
{"formula": "Zn3Se2S", "space_group": "Cc", "property": "point defect", "of": {"defect": "Se on S's site"}, "method": {"name": "HSE06 supercell at one k-point, with the atoms held where r²SCAN left them after a search in PBEsol, and corrected for its size", "program": "VASP 6.6.1, with our DFT code for the band gap and the permittivities, and pydefect 0.10.1 for the correction"}, "notes": ["VASP then ran HSE06 on one of the defect's structures and on the perfect cell, with the atoms held. Those are the states that were stable in r²SCAN or might become so, and the hybrid hasn't tested any other charge. The valence-band top is the perfect cell's highest level, moved by r²SCAN's step from its k-point to the true top, and the gap of 2.7 eV is HSE06's by our DFT code.", "An electron that might trap itself beside it wasn't sought. Only the nearest neighbours are listed, so longer bonds may be left out.", "The remaining notes are on the crystal's structure and ground state.", "The gap in r²SCAN is typically 20 to 30% too narrow, by our tests."], "caution": "Some of these results are doubtful; see the notes after them.", "structure": {"cell": {"a": 6.825, "b": 11.823, "c": 6.822, "beta": 109.44}, "sites": [["Zn", "4a", 0, 0.0775, 0], ["Zn", "4a", 0.0034, 0.2432, 0.513], ["Zn", "4a", 0.0186, 0.4165, 0.0135], ["Se", "4a", 0.3817, 0.084, 0.1335], ["Se", "4a", 0.3826, 0.2521, 0.6334], ["S", "4a", 0.3823, 0.4187, 0.1342]], "relaxed_in": "r²SCAN", "starting_structure": "a calculated one from the Alexandria database"}, "values": {"host_band_gap_eV": 2.67, "stable_charges": [0], "transition_levels": []}, "ground_state": {"method": "r²SCAN", "program": "our DFT code", "energy_above_hull_meV_per_atom": 5, "magnetic_order": "none"}, "notes_on_the_results": {"notes": ["Charges from +2 to −2 were calculated, in a supercell of 48 atoms whose images lie 10.4 Å apart. There, at one mean-value k-point, away from Γ, VASP relaxed 15 defect structures with PBEsol, and then, with r²SCAN, the best at each charge that the defect held. A relaxation stops, often at its first step in the second functional, once it is predicted to gain under 4 meV more in the first or 8 meV in the second, and that gain is counted. One that runs out of steps may have up to 50 meV left. The size correction (after Kumagai and Oba) uses a static permittivity of 9.2.", "The defect is neutral at every Fermi level, with no level found in the gap. No positive state was found to be stable in the gap. No negative state was found to be stable in the gap.", "Counting from the valence-band top, the study from r²SCAN's energies, in the same gap, has no level in the gap.", "At a charge of 0, it has 4 Zn at 2.44 Å, where S had 4 Zn at 2.35 Å.", "HSE06 often makes so wide a gap too narrow, by a few tenths of an eV or, in the widest, by over 2 eV, so levels may lie further from one edge or both than is given, and one just inside the true gap may be missed."], "on_the_method": {"known_error": "This sort of defect wasn't checked systematically, but donors' levels deeper than 0.1 eV were 0.3 eV from measured ones on average, and anion vacancies' 0.5 eV."}}, "run_times": {"this_property": ["Our DFT code, r²SCAN single point (12 atoms, 36 k-points): 8 s on 4 vCPUs (AMD EPYC 9R45).", "Our DFT code, HSE06 single point with band energies (12 atoms, 36 k-points, bands at 1 k-point): 87 s on 16 vCPUs (AMD EPYC).", "Our DFT code, r²SCAN single point with band energies (12 atoms, 80 k-points, bands at 4 k-points): 19 s on 4 vCPUs (Intel Xeon).", "Our DFT code, r²SCAN DFPT Γ-point phonons, permittivity and Born charges with their ground state (12 atoms, 4×4×4 k-mesh, 6×6×6 k-mesh for the density and further k-points of its own for the field's response): 2.6 min on 16 vCPUs (AMD EPYC).", "pydefect, finite-size charge corrections, 12 runs: 2 s each on 4 vCPUs (AMD EPYC), summing to 24 s.", "Its runs, timed or not, include those on the perfect crystal, and the semilocal search for the defect's structures."]}}